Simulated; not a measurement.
{"formula": "Y2RuB10", "space_group": "Pbam", "property": "relaxed structure and formation energy", "method": {"name": "r²SCAN", "program": "dft", "known_error": "On alloys and other crystals with few anions or none in our tests, it missed measured formation enthalpies by 0.05 eV per atom and volumes by 1.5% on average. Its competing phases and elements may have used any of our builds. Put on one zero, their energies agreed within 0.13 meV per atom in nine of ten, but about one magnetic run in fifty ended in another state."}, "notes": ["A learned potential took the relaxation's first steps, and DFT finished it. No distortion of lower symmetry was looked for, except any that an order of spins or orbitals brings, so the crystal may be unstable against one.", "The hull is built from a list of measured and predicted phases of these elements, in the same method. Most of those were relaxed by a learned potential and then loosely by DFT, which in a few left the potential's cell as it was.", "In our tests the cohesive energies of 22 transition metals missed by 0.4 eV per atom on average, and a compound carries its elements' errors in proportion.", "The states at the Fermi level are averaged over about 0.1 eV.", "A label such as B1 counts that element's sites, in the structure's order.", "The formation energy is relative to hcp Y (ferromagnetic in r²SCAN, unlike the real metal; the moments lower that metal by about 40 meV per Y atom), hcp Ru and α-rhombohedral B.", "Our list of phases has no other structure of this formula, so none was compared."], "structure": {"cell": {"a": 5.696, "b": 11.304, "c": 4.164}, "sites": [["Y", "4g", 0.2247, 0.3708, 0], ["Ru", "2b", 0, 0, 0.5], ["B", "4h", 0.0573, 0.1923, 0.5], ["B", "4h", 0.1204, 0.5415, 0.5], ["B", "4h", 0.1347, 0.6976, 0.5], ["B", "8i", 0.2229, 0.1186, 0.2003]], "relaxed_in": "r²SCAN", "before_relaxation": {"source": "a calculated one from the Alexandria database", "space_group": "Pbam", "cell": {"a": 5.707, "b": 11.352, "c": 4.172}, "sites": [["Y", "4g", 0.222, 0.3698, 0], ["Ru", "2b", 0, 0, 0.5], ["B", "4h", 0.0574, 0.1925, 0.5], ["B", "4h", 0.1198, 0.5417, 0.5], ["B", "4h", 0.1343, 0.6975, 0.5], ["B", "8i", 0.2225, 0.1187, 0.1995]]}}, "values": {"formation_energy_eV_per_atom": -0.551, "energy_above_hull_meV_per_atom": 28, "cohesive_energy_eV_per_atom": 6.43, "band_gap_eV": 0.0, "states_at_fermi_level_per_eV_per_atom": 0.09, "unenhanced_sommerfeld_coefficient_mJ_per_K2_per_mol_of_atoms": 0.22, "density_g_per_cm3": 4.79, "volume_Å3_per_atom": 10.31, "magnetic_order": "none", "dimensions_of_bonding": 3, "is_polar": false, "nearest_neighbours_Å": {"B–B": 1.66, "Ru–B": 2.2, "Y–B": 2.9}, "neighbours": {"Y": "20 B at 2.90 to 3.05 Å and 2 Ru at 2.99 Å", "Ru": "8 B (2 at 2.20, 2 at 2.21 and 4 at 2.23 Å) and 4 Y at 2.99 Å", "B1": "4 B (1 at 1.66, 1 at 1.76 and 2 at 1.77 Å), 1 Ru at 2.20 Å and 4 Y (2 at 2.90 and 2 at 3.05 Å)", "B2": "4 B (1 at 1.66, 2 at 1.76 and 1 at 1.77 Å), 1 Ru at 2.21 Å and 4 Y (2 at 2.90 and 2 at 3.03 Å)", "B3": "5 B at 1.66 to 1.77 Å and 4 Y (2 at 2.97 and 2 at 3.02 Å)", "B4": "4 B at 1.67 to 1.77 Å, 1 Ru at 2.23 Å and 4 Y at 2.94 to 2.98 Å"}, "shortest_distances_of_other_pairs_Å": {"Y–Y": 3.88}, "lowest_mixture_of_other_formulas": [{"formula": "YB4", "space_group": "P4/mbm", "share_of_atoms": 0.769, "formation_energy_eV_per_atom": -0.66, "structure_is_from": "the Materials Project"}, {"formula": "RuB2", "space_group": "Pmmn", "share_of_atoms": 0.231, "formation_energy_eV_per_atom": -0.312, "structure_is_from": "the Materials Project"}], "energy_above_that_mixture_meV_per_atom": 28}, "notes_on_the_results": {"notes": ["No moments survive from a start with parallel spins."]}, "run_times": {"relaxation_and_ground_state": ["The learned potential PET-MAD, first guess at the structure, which DFT may not use (26 atoms): 14 s on 4 vCPUs (AMD EPYC).", "r²SCAN single point, 2 runs (26 atoms): 10 s (120 k-points, light settings) and 21 s (32 k-points, spin-polarised) on 4 vCPUs (AMD EPYC).", "r²SCAN single point, 2 runs (26 atoms): 10 s (120 k-points, spin-polarised, light settings) and 13 s (324 k-points) on 16 vCPUs (AMD EPYC).", "r²SCAN relaxation (26 atoms, 140 k-points, 6 steps): 14 s on 16 vCPUs (AMD EPYC).", "r²SCAN single point with band energies (26 atoms, 180 k-points, bands at 156 k-points): 14 s on 16 vCPUs (AMD EPYC).", "Together these used 17 vCPU-minutes."]}}